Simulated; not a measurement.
{"formula": "YHf2Cu4Si4", "space_group": "Immm", "property": "plasma frequency and Fermi velocity", "method": {"name": "r²SCAN", "program": "The DFT code and BoltzTraP2 26.3.1", "known_error": "In our tests on 28 metals, its plasma frequencies missed the measured ones by 13% in the median and were mostly too high, most of all in the magnets Fe and FeSn, at 1.7 and 2.6 times the measured."}, "notes": ["BoltzTraP2 interpolated the bands from 520 irreducible k-points. The sums over the Fermi surface are at 300 K, without spin–orbit coupling. The plasma frequency is Drude's, unscreened. All electrons are taken to have one mean free path λ, which isn't calculated. Correlations that make electrons heavier are left out."], "values": {"plasma_frequency_eV": 3.26, "rms_fermi_velocity_1e5_m_per_s": 4.02, "resistivity_times_mean_free_path_1e-16_ohm_m2": 20.9, "lowest_plasma_frequency_eV": 2.64, "highest_plasma_frequency_eV": 3.67, "resistivity_times_mean_free_path_along_best_axis_1e-16_ohm_m2": 15.8, "resistivity_times_mean_free_path_along_worst_axis_1e-16_ohm_m2": 25.8}, "structure": {"cell": {"a": 3.923, "b": 6.514, "c": 13.085}, "sites": [["Y", "2a", 0, 0, 0], ["Hf", "4j", 0.5, 0, 0.376], ["Cu", "8l", 0, 0.3071, 0.328], ["Si", "4h", 0, 0.1822, 0.5], ["Si", "4i", 0, 0, 0.2206]], "relaxed_in": "r²SCAN", "starting_structure": "a calculated one from the Open Quantum Materials Database"}, "ground_state": {"method": "r²SCAN", "program": "dft", "energy_above_hull_meV_per_atom": 52, "magnetic_order": "none"}, "notes_on_the_results": {"notes": ["The plasma frequency is 3.67 eV along b, 3.38 along a and 2.64 along c, with a root mean square of 3.26. On their own k-mesh, these sums have 0.38 states per eV and atom at the Fermi level.", "The resistivity times λ is 15.8 × 10⁻¹⁶ Ω m² along b, 23.9 along a and 25.8 along c, with a harmonic mean of 20.9."]}, "run_times": {"this_property": ["r²SCAN single point with band energies (11 atoms, 240 k-points, bands at 77 k-points): 30 s on 4 vCPUs (Intel Xeon).", "r²SCAN single point with band energies, 4 runs (11 atoms, 240 k-points): from 13 s (bands at 210 k-points) to 53 s (bands at 320 k-points) on 16 vCPUs, summing to 1.7 min.", "BoltzTraP2, band interpolation and Boltzmann transport, 3 runs (11 atoms, 5 bands): from 3 s (77 irreducible k-points) to 5 s (520 irreducible k-points) on 4 vCPUs (AMD EPYC), summing to 11 s.", "Together these used 29 vCPU-minutes."]}}